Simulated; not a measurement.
{"material": "amorphous Hf₄₈La₃₈Al₁₄ oxide", "family": "amorphous high-κ oxides", "design": {"base": "Hf", "second": "Al", "second_percent": 14, "third": "La", "third_percent": 38, "fourth": null, "fourth_percent": 0, "nitrogen": 0}, "nominal_atomic_percent": {"Al": 5.11, "Hf": 17.52, "La": 13.87, "O": 63.5}, "method": "One cell of this glass, which learned potentials quenched from the melt and DFT then relaxed. One cell's values scatter about the glass's. Springs kept the hot anions from pairing. So fast a quench leaves more disorder than a real glass has, and the composition may really crystallise or unmix. VASP then calculated the cells in r²SCAN+rVV10 at one k-point, without spin. A cell counts as relaxed if no force is over 0.15 eV/Å. A learned potential proposes how the ions follow a strain or a field, and directions in which it slides are pinned. That can leave one cell's modulus a fifth too high. The moduli are Voigt's averages, an upper bound. Neighbours are counted within 1.32 times the cation's usual distance to its three nearest anions, and their means are over the cations. The mean bond length averages each kind of bond's median. The formation energy is from the elements' crystals and molecules, whose runs had their own cutoff and k-meshes, with no correction. The electrons' responses are plain r²SCAN's. The spectrum is of independent electrons on a finer mesh, with the empty bands raised by HSE06's shift. Tauc's line is fitted where α is 30,000 to 200,000 per cm, and no gap is given where it ends well below the cells' lowest transitions. The index is at 633 nm, from ε∞ in a finite field, with that spectrum's dispersion.", "check_against_measurements": {"summary": "Against measurements on dense films and bulk glasses of oxides and oxynitrides, this method's mean error, and its root-mean-square error in a change, were: density 1% low and 5% (45 cases); Young's modulus 18% low and 21% (29 cases); index 1% high and 3% (34 cases); dielectric constant κ 3% low and 37% (76 cases); Tauc gap 13% low and 23% (31 cases, and 1 with no value). Over amorphous materials of all sorts, they were 1% high and 2% for 50 bond lengths, and 1% high and 13% for 53 coordination numbers. No formation energy or thermal conductivity was compared.", "properties": {"density": {"bar": "met", "least_change_taken_as_resolved": "12%"}, "Young's modulus": {"bar": "missed, with an error in a change of 21% (23% among films), against a bar of 11% and 64% for predicting no change", "least_change_taken_as_resolved": "26%"}, "refractive index": {"bar": "missed, with an error in a change of 4.1% among films, against a bar of 3.5% and 19% for predicting no change", "least_change_taken_as_resolved": "7%"}, "dielectric constant κ": {"bar": "missed, with an error in a change of 37% (45% among films), against a bar of 15% and 90% for predicting no change", "least_change_taken_as_resolved": "57%"}, "Tauc gap": {"bar": "missed, with an error in a change of 23%, against a bar of 9% and 39% for predicting no change", "least_change_taken_as_resolved": "26%"}, "mean bond length": {"bar": "missed, with an error in a change of 2.7% among films, against a bar of 2% and 22% for predicting no change", "least_change_taken_as_resolved": "4%"}, "mean coordination number": {"bar": "missed, with an error in a change of 13% (15% among films), against a bar of 10% and 69% for predicting no change", "least_change_taken_as_resolved": "17%"}}}, "known_limit": "In the comparison with measurements, five of nine films with much La or Zr had a calculated κ of 1.6 to 1.8 times the measured one, though two of LaLuO₃ had a third too little. So a rise in κ that comes from adding either may not be real.", "atoms_in_the_cell": {"Al": 5, "Hf": 17, "La": 13, "O": 61}, "density_g_per_cm3": 7.742, "youngs_modulus_gpa": 137.413, "mean_coordination": 6.743, "mean_bond_length_angstrom": 2.27, "formation_energy_ev_per_atom": -3.72, "bulk_modulus_gpa": 112.374, "shear_modulus_gpa": 53.006, "failures": [], "structure_from_the_learned_potential": {"cubic_cell_side_angstrom": 10.867, "positions_angstrom": {"Al": [[7.33, 10.472, 5.634], [1.739, 4.014, 2.432], [1.512, 8.946, 7.324], [2.055, 2.209, 10.352], [4.079, 2.655, 1.997]], "Hf": [[2.373, 2.01, 4.928], [9.32, 4.159, 7.005], [9.368, 7.574, 7.165], [8.13, 5.269, 4.107], [6.019, 2.328, 5.582], [7.919, 5.904, 10.018], [8.768, 10.634, 0.803], [3.645, 3.797, 7.714], [4.719, 5.211, 3.905], [4.863, 10.643, 0.224], [4.872, 0.08, 3.54], [6.801, 3.029, 1.831], [4.774, 8.464, 5.579], [6.339, 5.539, 6.77], [10.471, 6.883, 1.771], [4.889, 5.47, 0.807], [1.24, 1.031, 2.088]], "La": [[10.609, 9.518, 3.884], [1.036, 5.772, 9.756], [3.899, 7.188, 8.73], [0.971, 9.695, 10.388], [6.772, 8.034, 2.257], [2.798, 8.066, 2.554], [9.823, 0.772, 7.663], [6.904, 9.355, 8.795], [1.229, 5.842, 5.508], [9.567, 2.019, 4.237], [9.967, 3.273, 0.514], [6.755, 2.666, 9.226], [3.846, 0.429, 7.863]], "O": [[8.422, 3.576, 2.924], [7.495, 3.863, 5.766], [9.666, 5.87, 0.074], [5.239, 2.371, 7.44], [3.553, 6.739, 4.77], [2.433, 2.7, 1.179], [0.263, 8.248, 6.26], [5.133, 3.453, 0.656], [10.473, 5.712, 7.597], [5.865, 0.575, 9.489], [10.013, 0.495, 2.307], [7.59, 4.145, 0.142], [6.962, 9.791, 0.594], [5.165, 5.016, 8.428], [1.179, 10.549, 7.944], [1.465, 9.932, 2.034], [3.52, 4.564, 2.298], [9.062, 2.787, 8.644], [8.286, 6.343, 6.126], [1.48, 7.971, 8.786], [5.713, 10.034, 6.669], [3.385, 2.673, 9.297], [3.225, 8.847, 6.924], [0.596, 1.195, 0.136], [2.136, 3.925, 4.272], [3.019, 0.413, 10.517], [4.646, 9.587, 1.941], [6.308, 6.753, 10.822], [0.687, 5.143, 1.631], [10.377, 2.572, 6.365], [7.524, 1.203, 6.637], [0.368, 2.808, 2.651], [8.743, 6.725, 2.966], [9.454, 8.816, 1.597], [3.328, 5.986, 10.632], [5.327, 1.252, 1.724], [8.553, 7.562, 8.977], [2.458, 5.417, 7.58], [9.929, 4.745, 4.959], [9.367, 10.429, 9.809], [3.159, 1.371, 3.043], [8.342, 9.302, 6.907], [0.866, 3.512, 9.903], [6.644, 0.868, 4.274], [2.463, 2.363, 6.837], [5.703, 7.393, 7.187], [3.597, 9.539, 4.327], [8.995, 10.646, 4.888], [7.993, 1.685, 0.78], [0.679, 7.287, 3.485], [7.714, 4.951, 8.249], [6.262, 9.247, 4.298], [4.231, 1.18, 5.307], [6.285, 6.25, 4.719], [0.922, 0.765, 4.38], [6.405, 5.063, 2.461], [1.046, 7.65, 0.623], [4.836, 4.33, 5.835], [4.724, 6.833, 2.315], [5.311, 3.082, 3.514], [4.64, 9.14, 9.714]]}}, "structure_relaxed_by_dft": {"cubic_cell_side_angstrom": 10.847, "positions_angstrom": {"Al": [[7.313, 10.439, 5.622], [1.752, 4.012, 2.427], [1.504, 8.941, 7.303], [2.052, 2.197, 10.34], [4.071, 2.648, 1.987]], "Hf": [[2.354, 2.014, 4.914], [9.31, 4.153, 6.982], [9.351, 7.555, 7.146], [8.097, 5.254, 4.092], [5.999, 2.319, 5.574], [7.902, 5.894, 9.991], [8.756, 10.621, 0.792], [3.642, 3.787, 7.711], [4.675, 5.185, 3.91], [4.852, 10.628, 0.228], [4.861, 0.072, 3.537], [6.781, 3.005, 1.839], [4.762, 8.429, 5.557], [6.324, 5.525, 6.764], [10.442, 6.863, 1.766], [4.913, 5.459, 0.803], [1.243, 1.022, 2.089]], "La": [[10.599, 9.49, 3.876], [1.045, 5.769, 9.753], [3.893, 7.184, 8.716], [0.956, 9.685, 10.371], [6.764, 8.026, 2.241], [2.798, 8.016, 2.509], [9.804, 0.764, 7.633], [6.887, 9.341, 8.777], [1.225, 5.844, 5.495], [9.53, 1.999, 4.237], [9.945, 3.269, 0.537], [6.748, 2.663, 9.211], [3.84, 0.425, 7.842]], "O": [[8.422, 3.566, 2.897], [7.481, 3.85, 5.751], [9.65, 5.849, 0.07], [5.233, 2.367, 7.432], [3.529, 6.722, 4.759], [2.427, 2.695, 1.182], [0.25, 8.262, 6.233], [5.12, 3.432, 0.655], [10.456, 5.72, 7.572], [5.852, 0.58, 9.481], [9.989, 0.519, 2.302], [7.543, 4.161, 0.15], [6.945, 9.79, 0.59], [5.171, 4.998, 8.45], [1.189, 10.546, 7.933], [1.468, 9.905, 2.027], [3.523, 4.569, 2.266], [9.054, 2.782, 8.625], [8.259, 6.328, 6.108], [1.45, 7.961, 8.759], [5.687, 10.021, 6.646], [3.391, 2.641, 9.286], [3.209, 8.82, 6.893], [0.566, 1.204, 0.146], [2.211, 3.952, 4.268], [2.984, 0.416, 10.545], [4.641, 9.556, 1.933], [6.306, 6.769, 10.794], [0.679, 5.119, 1.625], [10.387, 2.574, 6.336], [7.507, 1.199, 6.623], [0.417, 2.8, 2.716], [8.72, 6.723, 2.961], [9.455, 8.807, 1.573], [3.338, 6.032, 10.652], [5.314, 1.241, 1.73], [8.545, 7.551, 8.958], [2.467, 5.416, 7.581], [9.906, 4.746, 4.95], [9.341, 10.414, 9.772], [3.153, 1.376, 3.04], [8.311, 9.278, 6.885], [0.876, 3.508, 9.893], [6.644, 0.877, 4.247], [2.469, 2.366, 6.82], [5.689, 7.377, 7.176], [3.596, 9.505, 4.304], [8.986, 10.621, 4.892], [7.97, 1.687, 0.762], [0.679, 7.253, 3.477], [7.712, 4.942, 8.226], [6.263, 9.233, 4.299], [4.215, 1.179, 5.292], [6.252, 6.224, 4.716], [0.932, 0.722, 4.383], [6.393, 5.032, 2.471], [1.043, 7.637, 0.627], [4.82, 4.312, 5.849], [4.748, 6.815, 2.324], [5.284, 3.074, 3.517], [4.604, 9.15, 9.679]]}}, "run_times": ["melt and quench on the learned potential PET-MAD-S 1.6 (with VASP's single points, to correct its pressure), 6 runs (96 to 104 atoms): 7,357 to 9,866 s each on 4 vCPUs (AMD EPYC).", "r²SCAN+rVV10 relaxation in VASP, 6 runs (96 to 104 atoms): 677 to 2,571 s each on 16 vCPUs (AMD EPYC).", "r²SCAN response to a field in VASP, 4 runs (96 to 104 atoms): 1,416 to 2,311 s each on 16 vCPUs (Intel Xeon).", "r²SCAN+rVV10 force constants in VASP, 4 runs (96 to 104 atoms): 834 to 2,279 s each on 16 vCPUs (AMD EPYC).", "r²SCAN+rVV10 elastic constants in VASP, 6 runs (96 to 104 atoms): 1,589 to 4,162 s each on 16 vCPUs (AMD EPYC, Intel Xeon).", "HSE06 levels in VASP, 4 runs (96 to 104 atoms): 322 to 426 s each on 16 vCPUs (AMD EPYC, Intel Xeon).", "r²SCAN optical spectrum in VASP, 4 runs (96 to 104 atoms): 1,140 to 1,863 s each on 16 vCPUs (AMD EPYC)."]}